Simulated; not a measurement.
{"formula": "MgMnAlS4", "space_group": "Imma", "property": "lattice thermal conductivity", "of": {"temperature_K": 600}, "method": {"name": "the phonons' Boltzmann equation by relaxation times, with three-phonon and isotope scattering but none by electrons or spins, and wave-like tunnelling between branches, on forces from r²SCAN", "program": "The DFT code and phono3py 4.13, with our own scripts for the force constants", "known_error": "In our tests near 300 K, some in PBEsol, crystals that were too anharmonic for this method or had imaginary modes came out at 0.3 to 4 times the measured value."}, "notes": ["The crystal is taken as perfectly ordered, and any mixing of its elements on one kind of site, as in a solid solution, would usually lower the conductivity, and greatly if their masses differ widely.", "An element's sites are numbered in the order in which the structure lists them.", "The supercells' electrons are smeared by 0.2 eV, which weakens any anomaly that comes from the Fermi surface.", "Wavevectors q are in the reciprocal axes of the conventional cell.", "The remaining notes are on the crystal's structure and ground state.", "Without a U, r²SCAN can turn an insulating sulfide or selenide with moments into a metal, as r²SCAN did GaV₄S₈ in our tests, though most such metals had no gap in HSE06 either.", "r²SCAN can give a metal moments that are too large, or that the real one lacks, and can choose the wrong order."], "caution": "Some of these results are doubtful; see the notes after them.", "structure": {"cell": {"a": 7.294, "b": 7.341, "c": 10.008}, "sites": [["Mg", "4e", 0, 0.25, 0.6261], ["Mn", "4a", 0, 0, 0], ["Al", "4c", 0.25, 0.25, 0.25], ["S", "8h", 0, 0.0277, 0.241], ["S", "8i", 0.2292, 0.25, 0.0119]], "relaxed_in": "r²SCAN", "starting_structure": "a calculated one from the Materials Project"}, "values": {"conductivity_W_per_m_K": null}, "ground_state": {"method": "r²SCAN", "program": "dft", "energy_above_hull_meV_per_atom": 42, "magnetic_order": "ferromagnetic"}, "notes_on_the_results": {"notes": ["The conductivity isn't settled, since the fitted force constants give imaginary phonons, among them a long sound wave of 0.9i cm⁻¹ at q = (0, 1/7, 0) (in the Brillouin zone of Imma), moving the atoms mostly along a, with 55% of its kinetic energy on S (28% on S2 and 27% on S1), 23% on Mn, 12% on Al and 10% on Mg, which may be the fit's error or a real instability.", "With the imaginary modes simply left out, phono3py gives 2.7 W/(m K) at 600 K, as a mean over directions, with principal values from 2.6 to 2.8. That is by relaxation times and tunnelling, and without four-phonon scattering. It may be far off, and counts as no value. In our test in DFT, five real crystals with modes of up to 110i cm⁻¹ came out at 0.3 to 1.9 times their measured conductivities.", "The forces are those of the ferromagnetic state that was calculated, at 0 K. Heat that the spins carry is left out, and so is their scattering of phonons. That scattering would lower the lattice's part, above all where the spins are disordered. In r²SCAN the crystal has no gap, or one of under 0.1 eV. Heat that electrons carry, which is most of a good metal's, is left out, and so is their scattering of phonons. In our test, InAs, InSb and black phosphorus, whose calculated gaps are under 0.1 eV, came within 13% of their measured conductivities. Cu, TiC and θ-TaN came within 15% of the lattice's part in published calculations that have that scattering, but W was 4 times as high. Al was about 2 to 3.5 times as high as published even without it. TiN, HfN, TaC and NbC, which were checked for their high values, were 4 to 9 times as high as published lattice parts.", "Its harmonic spectrum, by frozen waves, leaves it unsettled whether any mode is imaginary. The lowest came out at 20i cm⁻¹ at q = (1/3, 0, 0)."]}, "run_times": {"this_property": ["Drawing of randomly displaced supercells: 2 s on 4 vCPUs (AMD EPYC).", "r²SCAN single point, 104 runs (spin-polarised): from 24 s (42 atoms, 24 k-points) to 99 s (70 atoms, 36 k-points) on 16 vCPUs (AMD EPYC), summing to 78 min.", "phono3py, harmonic phonons, after a fit of force constants to given forces (14 atoms, 490 q-points): 45 s on 16 vCPUs (AMD EPYC).", "phono3py, phonon Boltzmann transport by relaxation times with three-phonon scattering, after a fit of force constants to given forces (14 atoms, 490 q-points): 2.9 min on 16 vCPUs (AMD EPYC).", "Together these used 22 vCPU-hours."]}}